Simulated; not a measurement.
{"formula": "LaAgOS", "space_group": "P4bm", "property": "band gap", "method": {"name": "HSE06, without phonons or spin–orbit coupling, but for the values that name the coupling", "program": "dft", "known_error": "In our tests on 80 compounds of Cu or Ag, HSE06 missed the measured gap by 0.35 eV on average, and was usually too narrow."}, "structure": {"cell": {"a": 5.73, "c": 9.263}, "sites": [["Ag", "4c", 0.1933, 0.6933, 0], ["La", "2a", 0, 0, 0.3728], ["La", "2b", 0.5, 0, 0.6405], ["O", "4c", 0.2496, 0.7496, 0.5097], ["S", "2a", 0, 0, 0.8203], ["S", "2b", 0.5, 0, 0.2116]], "relaxed_in": "r²SCAN", "starting_structure": "a calculated one from the Open Quantum Materials Database"}, "values": {"band_gap_eV": 2.71, "gap_type": "direct", "valence_top_at": "Γ", "conduction_bottom_at": "Γ", "least_direct_gap_eV": 2.71, "band_gap_with_spin_orbit_eV": 2.69}, "ground_state": {"method": "r²SCAN", "program": "dft", "energy_above_hull_meV_per_atom": 0, "band_gap_eV": 2.11, "magnetic_order": "none"}, "notes_on_the_results": {"notes": ["The gap with spin–orbit coupling is HSE06's, less the 0.02 eV that the coupling takes from the gap in r²SCAN on this structure.", "The remaining notes are on the crystal's structure and ground state.", "The crystal's relaxation began in space group Pba2 with 16 atoms in the primitive cell, and ended within 0.03 Å of the higher symmetry of space group P4bm."]}, "run_times": {"this_property": ["HSE06 single point (16 atoms, 32 k-points): 33 s on 16 vCPUs (AMD EPYC).", "r²SCAN+SOC single point with band energies (16 atoms, 36 k-points, with a search for the band edges over many further k-points): 1.9 min on 16 vCPUs (AMD EPYC).", "Together these used 40 vCPU-minutes.", "Of these, the runs added for a study of the band edges with spin–orbit coupling (methods run: r²SCAN+SOC) used 31 vCPU-minutes.", "A calculation may also rest on runs that weren't added for it."]}}